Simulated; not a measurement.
{"material": "amorphous Si₀.₉Al₀.₁O₁.₄₂N₀.₃₅ on GaN", "family": "amorphous insulators on GaN and silicon carbide", "design": {"channel": "GaN", "host": "Si", "guest": "Al", "share": 0.1, "nitrogen": 0.2}, "what": "one periodic stack of amorphous Si₀.₉Al₀.₁O₁.₄₂N₀.₃₅ and GaN(0001), with two interfaces", "formula": "Al5Ga120H18N139O76Si44", "method": "Quenched from the melt with the learned potential PET-MAD, and partly relaxed in r²SCAN with the channel's inner planes held. The barriers use this stack's line-up, HSE06 edges for the channel, and dielectric-dependent PBE0 edges for the vibrating glass. The channel is two mirrored halves, whose backs are capped with hydrogen and face each other across a gap.", "check_against_measurements": {"summary": "Barriers for holes were compared with 18 photoemission values from three groups, mostly of simple oxides on GaN. A change of insulator within one group's values was 0.63 eV off, against 1.03 eV for predicting no change, but among the metal oxides alone it was hardly better than predicting no change. Barriers for electrons failed the same check (1.6 eV off, no better than no change), and oxynitrides, the interface's own dipole and the other properties are unchecked.", "properties": {"barrier for holes": {"bar": "missed, with an error in a change of 0.63 eV, where 0.5 was allowed and predicting no change gives 1.03", "least_change_taken_as_resolved": "0.65 eV"}}, "failed": {"barrier for electrons": "an error in a change of 1.63 eV, against a bar of 0.50 and 1.60 for predicting no change"}}, "known_limit": "Against 12 measured cases on GaN and SiC, ten of this method's conduction edges were within about 0.8 eV, as often high as low. MgO's was about 3 eV too low, and that of an oxide of Al and Ti 1.5 eV too high. So a change in the barrier for electrons between insulators was no better than predicting none.", "caveats": ["By our own rule, a cell is partly crystallised if its cations' strongest Bragg peak is over half a perfect crystal's. Glassy ones have 0.15 to 0.4 of it, and some lie between.", "The hybrid's gaps of these glasses can miss those of real films by about 2 eV either way. Silica's is 9.9 eV against a measured 8.9 (Afanas'ev and Stesmans, 2000), and MgO's barriers on GaN are 2.3 eV for holes and 0.1 for electrons, against a measured 1.2 and 2.8 (Supardan and colleagues, 2019)."], "against_photoemission": "This very pair wasn't compared. In the check's SiO₂ on GaN, the barrier for holes is within 0.1 eV of the median of 2 series of measurements (whose values span 1.2 eV). Nitrogen moves the valence edge, and this design may miss by another amount.", "quench_ps": 13.8, "partly_crystallised": false, "strongest_bragg_peak_of_the_cations": 0.192, "barriers_ev": {"electrons": null, "holes": null}, "r2scan_gap_at_one_k_point_ev": 0.11, "largest_force_left_ev_angstrom": 0.042, "structure_from_learned_potential": {"lattice_angstrom": [[9.567, 5.524, 0.0], [-9.567, 5.524, 0.0], [0.0, 0.0, 49.19]], "sites_fractional": [["Ga", 0.985, 0.4922, 0.5707], ["Ga", 0.1729, 0.8373, 0.5732], ["Ga", 0.0093, 0.0061, 0.5686], ["Ga", 0.1723, 0.3317, 0.5713], ["Ga", 0.3276, 0.6605, 0.5709], ["Ga", 0.3393, 0.171, 0.5688], ["Ga", 0.5043, 0.5016, 0.5702], ["Ga", 0.6682, 0.8291, 0.5736], ["Ga", 0.4979, 0.0018, 0.571], ["Ga", 0.6872, 0.3448, 0.5701], ["Ga", 0.8353, 0.6737, 0.5702], ["Ga", 0.8366, 0.1663, 0.5652], ["N", 0.1595, 0.6609, 0.5595], ["N", 0.3349, 1.0, 0.5566], ["N", 0.1741, 0.172, 0.5549], ["N", 0.3352, 0.5004, 0.5567], ["N", 0.4998, 0.8328, 0.5605], ["N", 0.5138, 0.3377, 0.5581], ["N", 0.6673, 0.6693, 0.5569], ["N", 0.833, 0.9976, 0.5579], ["N", 0.6687, 0.1671, 0.5582], ["N", 0.837, 0.5124, 0.5549], ["N", 0.007, 0.8368, 0.5581], ["N", 0.0036, 0.3344, 0.5583], ["Ga", 0.1656, 0.6665, 0.5187], ["Ga", 0.3325, 0.9994, 0.5176], ["Ga", 0.168, 0.1679, 0.5167], ["Ga", 0.3336, 0.4998, 0.5177], ["Ga", 0.5002, 0.8327, 0.5189], ["Ga", 0.5019, 0.3345, 0.5179], ["Ga", 0.6667, 0.6668, 0.5178], ["Ga", 0.8328, 0.9977, 0.5173], ["Ga", 0.6652, 0.1666, 0.5172], ["Ga", 0.8337, 0.5021, 0.5165], ["Ga", 0.0016, 0.8332, 0.5181], ["Ga", 0.0028, 0.3352, 0.5174], ["N", 0.0, 0.5, 0.5046], ["N", 0.1667, 0.8333, 0.5046], ["N", 0.0, 0.0, 0.5046], ["N", 0.1667, 0.3333, 0.5046], ["N", 0.3333, 0.6667, 0.5046], ["N", 0.3333, 0.1667, 0.5046], ["N", 0.5, 0.5, 0.5046], ["N", 0.6667, 0.8333, 0.5046], ["N", 0.5, 0.0, 0.5046], ["N", 0.6667, 0.3333, 0.5046], ["N", 0.8333, 0.6667, 0.5046], ["N", 0.8333, 0.1667, 0.5046], ["Ga", 0.0, 0.5, 0.4648], ["Ga", 0.1667, 0.8333, 0.4648], ["Ga", 0.0, 0.0, 0.4648], ["Ga", 0.1667, 0.3333, 0.4648], ["Ga", 0.3333, 0.6667, 0.4648], ["Ga", 0.3333, 0.1667, 0.4648], ["Ga", 0.5, 0.5, 0.4648], ["Ga", 0.6667, 0.8333, 0.4648], ["Ga", 0.5, 0.0, 0.4648], ["Ga", 0.6667, 0.3333, 0.4648], ["Ga", 0.8333, 0.6667, 0.4648], ["Ga", 0.8333, 0.1667, 0.4648], ["N", 0.1667, 0.6667, 0.4518], ["N", 0.3333, 1.0, 0.4518], ["N", 0.1667, 0.1667, 0.4518], ["N", 0.3333, 0.5, 0.4518], ["N", 0.5, 0.8333, 0.4518], ["N", 0.5, 0.3333, 0.4518], ["N", 0.6667, 0.6667, 0.4518], ["N", 0.8333, 1.0, 0.4518], ["N", 0.6667, 0.1667, 0.4518], ["N", 0.8333, 0.5, 0.4518], ["N", 0.0, 0.8333, 0.4518], ["N", 1.0, 0.3333, 0.4518], ["Ga", 0.1667, 0.6667, 0.412], ["Ga", 0.3333, 1.0, 0.412], ["Ga", 0.1667, 0.1667, 0.412], ["Ga", 0.3333, 0.5, 0.412], ["Ga", 0.5, 0.8333, 0.412], ["Ga", 0.5, 0.3333, 0.412], ["Ga", 0.6667, 0.6667, 0.412], ["Ga", 0.8333, 1.0, 0.412], ["Ga", 0.6667, 0.1667, 0.412], ["Ga", 0.8333, 0.5, 0.412], ["Ga", 0.0, 0.8333, 0.412], ["Ga", 1.0, 0.3333, 0.412], ["N", 0.0, 0.5, 0.399], ["N", 0.1667, 0.8333, 0.399], ["N", 0.0, 0.0, 0.399], ["N", 0.1667, 0.3333, 0.399], ["N", 0.3333, 0.6667, 0.399], ["N", 0.3333, 0.1667, 0.399], ["N", 0.5, 0.5, 0.399], ["N", 0.6667, 0.8333, 0.399], ["N", 0.5, 0.0, 0.399], ["N", 0.6667, 0.3333, 0.399], ["N", 0.8333, 0.6667, 0.399], ["N", 0.8333, 0.1667, 0.399], ["Ga", 0.0, 0.5, 0.3592], ["Ga", 0.1667, 0.8333, 0.3592], ["Ga", 0.0, 0.0, 0.3592], ["Ga", 0.1667, 0.3333, 0.3592], ["Ga", 0.3333, 0.6667, 0.3592], ["Ga", 0.3333, 0.1667, 0.3592], ["Ga", 0.5, 0.5, 0.3592], ["Ga", 0.6667, 0.8333, 0.3592], ["Ga", 0.5, 0.0, 0.3592], ["Ga", 0.6667, 0.3333, 0.3592], ["Ga", 0.8333, 0.6667, 0.3592], ["Ga", 0.8333, 0.1667, 0.3592], ["N", 0.1667, 0.6667, 0.3462], ["N", 0.3333, 1.0, 0.3462], ["N", 0.1667, 0.1667, 0.3462], ["N", 0.3333, 0.5, 0.3462], ["N", 0.5, 0.8333, 0.3462], ["N", 0.5, 0.3333, 0.3462], ["N", 0.6667, 0.6667, 0.3462], ["N", 0.8333, 1.0, 0.3462], ["N", 0.6667, 0.1667, 0.3462], ["N", 0.8333, 0.5, 0.3462], ["N", 0.0, 0.8333, 0.3462], ["N", 1.0, 0.3333, 0.3462], ["H", 0.3333, 1.0, 0.3255], ["H", 0.1667, 0.1667, 0.3255], ["H", 0.3333, 0.5, 0.3255], ["H", 0.5, 0.8333, 0.3255], ["H", 0.6667, 0.6667, 0.3255], ["H", 0.6667, 0.1667, 0.3255], ["H", 0.8333, 0.5, 0.3255], ["H", 0.0, 0.8333, 0.3255], ["H", 1.0, 0.3333, 0.3255], ["Ga", 0.0172, 0.5097, 0.9997], ["Ga", 0.1573, 0.8337, 0.0002], ["Ga", 0.993, 0.996, 0.9993], ["Ga", 0.1632, 0.3258, 0.9999], ["Ga", 0.325, 0.6613, 0.998], ["Ga", 0.3238, 0.1633, 0.0038], ["Ga", 0.496, 0.4997, 0.004], ["Ga", 0.6466, 0.8212, 0.0001], ["Ga", 0.4917, 0.9999, 0.0077], ["Ga", 0.6643, 0.336, 0.0022], ["Ga", 0.8371, 0.6729, 0.998], ["Ga", 0.8237, 0.1681, 0.9935], ["N", 0.1694, 0.6758, 0.015], ["N", 0.3261, 0.9977, 0.0146], ["N", 0.1571, 0.1606, 0.0149], ["N", 0.326, 0.497, 0.0133], ["N", 0.4902, 0.8332, 0.014], ["N", 0.4998, 0.334, 0.0147], ["N", 0.6661, 0.6667, 0.0127], ["N", 0.8185, 0.9985, 0.0092], ["N", 0.6625, 0.1677, 0.0118], ["N", 0.8373, 0.5003, 0.0101], ["N", 0.9936, 0.8331, 0.015], ["N", 0.9933, 0.329, 0.0102], ["Ga", 0.1676, 0.6685, 0.0534], ["Ga", 0.33, 0.9985, 0.0543], ["Ga", 0.1642, 0.1655, 0.0536], ["Ga", 0.331, 0.4996, 0.053], ["Ga", 0.4985, 0.8311, 0.0538], ["Ga", 0.5001, 0.3333, 0.0541], ["Ga", 0.6686, 0.6678, 0.0529], ["Ga", 0.8321, 0.0005, 0.0511], ["Ga", 0.6689, 0.1681, 0.0533], ["Ga", 0.8357, 0.5022, 0.052], ["Ga", 0.9995, 0.8337, 0.0532], ["Ga", 0.9989, 0.3324, 0.0515], ["N", 0.0, 0.5, 0.0658], ["N", 0.1667, 0.8333, 0.0658], ["N", 0.0, 0.0, 0.0658], ["N", 0.1667, 0.3333, 0.0658], ["N", 0.3333, 0.6667, 0.0658], ["N", 0.3333, 0.1667, 0.0658], ["N", 0.5, 0.5, 0.0658], ["N", 0.6667, 0.8333, 0.0658], ["N", 0.5, 0.0, 0.0658], ["N", 0.6667, 0.3333, 0.0658], ["N", 0.8333, 0.6667, 0.0658], ["N", 0.8333, 0.1667, 0.0658], ["Ga", 0.0, 0.5, 0.1056], ["Ga", 0.1667, 0.8333, 0.1056], ["Ga", 0.0, 0.0, 0.1056], ["Ga", 0.1667, 0.3333, 0.1056], ["Ga", 0.3333, 0.6667, 0.1056], ["Ga", 0.3333, 0.1667, 0.1056], ["Ga", 0.5, 0.5, 0.1056], ["Ga", 0.6667, 0.8333, 0.1056], ["Ga", 0.5, 0.0, 0.1056], ["Ga", 0.6667, 0.3333, 0.1056], ["Ga", 0.8333, 0.6667, 0.1056], ["Ga", 0.8333, 0.1667, 0.1056], ["N", 0.1667, 0.6667, 0.1186], ["N", 0.3333, 1.0, 0.1186], ["N", 0.1667, 0.1667, 0.1186], ["N", 0.3333, 0.5, 0.1186], ["N", 0.5, 0.8333, 0.1186], ["N", 0.5, 0.3333, 0.1186], ["N", 0.6667, 0.6667, 0.1186], ["N", 0.8333, 1.0, 0.1186], ["N", 0.6667, 0.1667, 0.1186], ["N", 0.8333, 0.5, 0.1186], ["N", 0.0, 0.8333, 0.1186], ["N", 1.0, 0.3333, 0.1186], ["Ga", 0.1667, 0.6667, 0.1584], ["Ga", 0.3333, 1.0, 0.1584], ["Ga", 0.1667, 0.1667, 0.1584], ["Ga", 0.3333, 0.5, 0.1584], ["Ga", 0.5, 0.8333, 0.1584], ["Ga", 0.5, 0.3333, 0.1584], ["Ga", 0.6667, 0.6667, 0.1584], ["Ga", 0.8333, 1.0, 0.1584], ["Ga", 0.6667, 0.1667, 0.1584], ["Ga", 0.8333, 0.5, 0.1584], ["Ga", 0.0, 0.8333, 0.1584], ["Ga", 1.0, 0.3333, 0.1584], ["N", 0.0, 0.5, 0.1714], ["N", 0.1667, 0.8333, 0.1714], ["N", 0.0, 0.0, 0.1714], ["N", 0.1667, 0.3333, 0.1714], ["N", 0.3333, 0.6667, 0.1714], ["N", 0.3333, 0.1667, 0.1714], ["N", 0.5, 0.5, 0.1714], ["N", 0.6667, 0.8333, 0.1714], ["N", 0.5, 0.0, 0.1714], ["N", 0.6667, 0.3333, 0.1714], ["N", 0.8333, 0.6667, 0.1714], ["N", 0.8333, 0.1667, 0.1714], ["Ga", 0.0, 0.5, 0.2112], ["Ga", 0.1667, 0.8333, 0.2112], ["Ga", 0.0, 0.0, 0.2112], ["Ga", 0.1667, 0.3333, 0.2112], ["Ga", 0.3333, 0.6667, 0.2112], ["Ga", 0.3333, 0.1667, 0.2112], ["Ga", 0.5, 0.5, 0.2112], ["Ga", 0.6667, 0.8333, 0.2112], ["Ga", 0.5, 0.0, 0.2112], ["Ga", 0.6667, 0.3333, 0.2112], ["Ga", 0.8333, 0.6667, 0.2112], ["Ga", 0.8333, 0.1667, 0.2112], ["N", 0.1667, 0.6667, 0.2242], ["N", 0.3333, 1.0, 0.2242], ["N", 0.1667, 0.1667, 0.2242], ["N", 0.3333, 0.5, 0.2242], ["N", 0.5, 0.8333, 0.2242], ["N", 0.5, 0.3333, 0.2242], ["N", 0.6667, 0.6667, 0.2242], ["N", 0.8333, 1.0, 0.2242], ["N", 0.6667, 0.1667, 0.2242], ["N", 0.8333, 0.5, 0.2242], ["N", 0.0, 0.8333, 0.2242], ["N", 1.0, 0.3333, 0.2242], ["H", 0.3333, 1.0, 0.2449], ["H", 0.1667, 0.1667, 0.2449], ["H", 0.3333, 0.5, 0.2449], ["H", 0.5, 0.8333, 0.2449], ["H", 0.6667, 0.6667, 0.2449], ["H", 0.6667, 0.1667, 0.2449], ["H", 0.8333, 0.5, 0.2449], ["H", 0.0, 0.8333, 0.2449], ["H", 1.0, 0.3333, 0.2449], ["Al", 0.3408, 0.389, 0.8281], ["O", 0.5573, 0.6505, 0.7519], ["O", 0.9778, 0.9946, 0.6902], ["O", 0.1471, 0.3814, 0.7847], ["O", 0.1582, 0.1222, 0.6499], ["O", 0.7376, 0.4615, 0.8551], ["O", 0.9755, 0.7661, 0.8616], ["O", 0.9585, 0.2716, 0.7001], ["Si", 0.5413, 0.1387, 0.8042], ["O", 0.8644, 0.6937, 0.9618], ["O", 0.5973, 0.0089, 0.8749], ["Si", 0.1353, 0.462, 0.8557], ["O", 0.6676, 0.4986, 0.9053], ["Si", 0.3025, 0.9481, 0.844], ["N", 0.1794, 0.8119, 0.826], ["N", 0.3005, 0.5046, 0.9344], ["O", 0.3833, 0.3213, 0.9261], ["Al", 0.6699, 0.3708, 0.8857], ["Si", 0.5636, 0.9429, 0.8435], ["Al", 0.4001, 0.5154, 0.7603], ["Si", 0.7022, 0.7905, 0.7553], ["O", 0.7573, 0.3022, 0.9131], ["O", 0.2928, 0.0758, 0.7378], ["N", 0.6938, 0.923, 0.7716], ["Si", 0.9939, 0.0275, 0.6577], ["Si", 0.8644, 0.1938, 0.6723], ["N", 0.4626, 0.0117, 0.8284], ["O", 0.4185, 0.4776, 0.797], ["O", 0.7677, 0.8509, 0.7254], ["O", 0.5217, 0.0632, 0.9245], ["O", 0.2163, 0.8377, 0.6093], ["Si", 0.4537, 0.1565, 0.6242], ["Si", 0.7686, 0.5998, 0.674], ["Si", 0.1632, 0.9173, 0.7427], ["Si", 0.9768, 0.6552, 0.7184], ["Si", 0.4195, 0.212, 0.7509], ["O", 0.8664, 0.554, 0.6544], ["O", 0.08, 0.3364, 0.8771], ["N", 0.1995, 0.3251, 0.6094], ["Si", 0.1111, 0.0749, 0.8415], ["O", 0.0216, 0.9237, 0.7374], ["O", 0.9106, 0.8779, 0.6434], ["N", 0.8624, 0.3329, 0.6585], ["Si", 0.1368, 0.4898, 0.7636], ["Si", 0.7773, 0.7583, 0.6266], ["N", 0.747, 0.1472, 0.7336], ["Al", 0.7785, 0.3807, 0.632], ["Si", 0.2394, 0.3258, 0.9349], ["Si", 0.6679, 0.4115, 0.8261], ["O", 0.3573, 0.1747, 0.9681], ["O", 0.5307, 0.5796, 0.873], ["O", 0.0419, 0.0486, 0.6038], ["N", 0.3347, 0.1747, 0.6066], ["Al", 0.95, 0.8654, 0.8865], ["O", 0.6475, 0.4509, 0.687], ["Si", 0.4667, 0.5926, 0.9467], ["Si", 0.3395, 0.4776, 0.6188], ["O", 0.0152, 0.9392, 0.8221], ["Si", 0.6296, 0.0091, 0.7515], ["N", 0.0202, 0.0509, 0.8714], ["N", 0.9552, 0.6778, 0.8028], ["O", 0.7158, 0.0572, 0.6814], ["N", 0.4966, 0.775, 0.839], ["N", 0.7835, 0.1978, 0.9558], ["O", 0.3038, 0.5031, 0.8489], ["O", 0.0151, 0.8559, 0.9182], ["Si", 0.4483, 0.6576, 0.8622], ["Si", 0.4994, 0.3826, 0.7901], ["O", 0.1323, 0.2151, 0.9146], ["N", 0.3241, 0.9044, 0.8787], ["O", 0.9845, 0.9685, 0.9634], ["O", 0.8846, 0.1539, 0.9063], ["N", 0.8773, 0.7081, 0.6998], ["Si", 0.0578, 0.2833, 0.8095], ["N", 0.163, 0.2343, 0.8263], ["Si", 0.6491, 0.2014, 0.9385], ["O", 0.8238, 0.6703, 0.607], ["O", 0.0244, 0.4117, 0.9299], ["O", 0.1864, 0.8774, 0.7732], ["Si", 0.2849, 0.6391, 0.6425], ["O", 0.6002, 0.296, 0.6283], ["Si", 0.8814, 0.3017, 0.7253], ["O", 0.6096, 0.3084, 0.9554], ["O", 0.4973, 0.4724, 0.9655], ["O", 0.8007, 0.7526, 0.7733], ["Si", 0.4892, 0.0458, 0.8901], ["Si", 0.6424, 0.3262, 0.705], ["Si", 0.4617, 0.3139, 0.9527], ["O", 0.1354, 0.7858, 0.724], ["O", 0.9137, 0.1617, 0.7967], ["O", 0.3891, 0.6954, 0.8894], ["O", 0.716, 0.0222, 0.8283], ["O", 0.3376, 0.5265, 0.6502], ["O", 0.4921, 0.3617, 0.8275], ["O", 0.1473, 0.6035, 0.8679], ["Si", 0.026, 0.1805, 0.8897], ["Si", 0.6487, 0.6303, 0.8975], ["O", 0.6964, 0.8229, 0.61], ["Si", 0.1732, 0.55, 0.9373], ["O", 0.161, 0.5697, 0.9702], ["O", 0.1177, 0.563, 0.6494], ["O", 0.6694, 0.2687, 0.8202], ["O", 0.297, 0.6012, 0.6078], ["Si", 0.882, 0.2676, 0.926], ["N", 0.3784, 0.8034, 0.6493], ["O", 0.6955, 0.6558, 0.6534], ["O", 0.0196, 0.5666, 0.6976], ["O", 0.9001, 0.607, 0.7493], ["O", 0.4856, 0.7011, 0.9714], ["O", 0.8373, 0.389, 0.5986], ["O", 0.6342, 0.0925, 0.7839], ["O", 0.8009, 0.3858, 0.7153], ["O", 0.4879, 0.5109, 0.6071], ["O", 0.5242, 0.2027, 0.8828], ["O", 0.2715, 0.5343, 0.7456], ["Si", 0.3465, 0.9056, 0.6308], ["O", 0.1751, 0.2835, 0.965], ["O", 0.5871, 0.6627, 0.9254], ["O", 0.0394, 0.3956, 0.8292], ["O", 0.9891, 0.402, 0.7484], ["O", 0.1982, 0.6834, 0.9192], ["O", 0.4061, 0.3539, 0.7584], ["O", 0.7716, 0.7792, 0.8895], ["O", 0.5763, 0.1727, 0.6921], ["Si", 0.752, 0.0421, 0.7968], ["Si", 0.8308, 0.6254, 0.7781], ["Si", 0.0124, 0.792, 0.8302], ["N", 0.6815, 0.4887, 0.794], ["O", 0.1538, 0.6227, 0.7811], ["Si", 0.6189, 0.0621, 0.7061], ["Si", 0.1853, 0.1674, 0.6177], ["Si", 0.2624, 0.7302, 0.8882], ["O", 0.4856, 0.0321, 0.6085], ["Si", 0.002, 0.8409, 0.9504], ["O", 0.2552, 0.067, 0.8471], ["O", 0.3722, 0.045, 0.6484], ["O", 0.5539, 0.2961, 0.7325], ["N", 0.5054, 0.937, 0.7281], ["Si", 0.9098, 0.8712, 0.7119], ["N", 0.459, 0.2047, 0.7847], ["Si", 0.9786, 0.5015, 0.6671], ["O", 0.14, 0.8437, 0.9642], ["O", 0.9311, 0.1298, 0.652], ["Si", 0.13, 0.7439, 0.7937]]}, "structure_after_r2scan": {"lattice_angstrom": [[9.567, 5.524, 0.0], [-9.567, 5.524, 0.0], [0.0, 0.0, 49.19]], "sites_fractional": [["Ga", 0.9859, 0.4917, 0.5711], ["Ga", 0.1731, 0.837, 0.5732], ["Ga", 0.0093, 0.0058, 0.5685], ["Ga", 0.1732, 0.331, 0.5712], ["Ga", 0.3281, 0.66, 0.5711], ["Ga", 0.3394, 0.1706, 0.5689], ["Ga", 0.5044, 0.5013, 0.5703], ["Ga", 0.6701, 0.8284, 0.5741], ["Ga", 0.498, 0.0013, 0.5707], ["Ga", 0.6874, 0.3444, 0.5707], ["Ga", 0.8356, 0.672, 0.5703], ["Ga", 0.8369, 0.167, 0.5658], ["N", 0.1605, 0.6612, 0.5595], ["N", 0.3352, 0.9998, 0.5565], ["N", 0.1747, 0.1717, 0.5548], ["N", 0.3354, 0.5001, 0.5566], ["N", 0.501, 0.8324, 0.5606], ["N", 0.5141, 0.3377, 0.5581], ["N", 0.6679, 0.6687, 0.5569], ["N", 0.8332, 0.998, 0.558], ["N", 0.6688, 0.1672, 0.558], ["N", 0.8375, 0.5109, 0.555], ["N", 0.0069, 0.8361, 0.5581], ["N", 0.0045, 0.3342, 0.5581], ["Ga", 0.1654, 0.6662, 0.5189], ["Ga", 0.3324, 0.9994, 0.5176], ["Ga", 0.1681, 0.168, 0.5167], ["Ga", 0.3336, 0.4998, 0.5178], ["Ga", 0.5005, 0.8326, 0.5191], ["Ga", 0.5022, 0.3346, 0.5182], ["Ga", 0.6667, 0.6668, 0.518], ["Ga", 0.8327, 0.9978, 0.5177], ["Ga", 0.6653, 0.1668, 0.5174], ["Ga", 0.8337, 0.5019, 0.5167], ["Ga", 0.0015, 0.8329, 0.5183], ["Ga", 0.0028, 0.3352, 0.5176], ["N", 0.0, 0.5, 0.5046], ["N", 0.1667, 0.8333, 0.5046], ["N", 0.0, 0.0, 0.5046], ["N", 0.1667, 0.3333, 0.5046], ["N", 0.3333, 0.6667, 0.5046], ["N", 0.3333, 0.1667, 0.5046], ["N", 0.5, 0.5, 0.5046], ["N", 0.6667, 0.8333, 0.5046], ["N", 0.5, 0.0, 0.5046], ["N", 0.6667, 0.3333, 0.5046], ["N", 0.8333, 0.6667, 0.5046], ["N", 0.8333, 0.1667, 0.5046], ["Ga", 0.0, 0.5, 0.4648], ["Ga", 0.1667, 0.8333, 0.4648], ["Ga", 0.0, 0.0, 0.4648], ["Ga", 0.1667, 0.3333, 0.4648], ["Ga", 0.3333, 0.6667, 0.4648], ["Ga", 0.3333, 0.1667, 0.4648], ["Ga", 0.5, 0.5, 0.4648], ["Ga", 0.6667, 0.8333, 0.4648], ["Ga", 0.5, 0.0, 0.4648], ["Ga", 0.6667, 0.3333, 0.4648], ["Ga", 0.8333, 0.6667, 0.4648], ["Ga", 0.8333, 0.1667, 0.4648], ["N", 0.1667, 0.6667, 0.4518], ["N", 0.3333, 1.0, 0.4518], ["N", 0.1667, 0.1667, 0.4518], ["N", 0.3333, 0.5, 0.4518], ["N", 0.5, 0.8333, 0.4518], ["N", 0.5, 0.3333, 0.4518], ["N", 0.6667, 0.6667, 0.4518], ["N", 0.8333, 1.0, 0.4518], ["N", 0.6667, 0.1667, 0.4518], ["N", 0.8333, 0.5, 0.4518], ["N", 0.0, 0.8333, 0.4518], ["N", 1.0, 0.3333, 0.4518], ["Ga", 0.1667, 0.6667, 0.412], ["Ga", 0.3333, 1.0, 0.412], ["Ga", 0.1667, 0.1667, 0.412], ["Ga", 0.3333, 0.5, 0.412], ["Ga", 0.5, 0.8333, 0.412], ["Ga", 0.5, 0.3333, 0.412], ["Ga", 0.6667, 0.6667, 0.412], ["Ga", 0.8333, 1.0, 0.412], ["Ga", 0.6667, 0.1667, 0.412], ["Ga", 0.8333, 0.5, 0.412], ["Ga", 0.0, 0.8333, 0.412], ["Ga", 1.0, 0.3333, 0.412], ["N", 0.0, 0.5, 0.399], ["N", 0.1667, 0.8333, 0.399], ["N", 0.0, 0.0, 0.399], ["N", 0.1667, 0.3333, 0.399], ["N", 0.3333, 0.6667, 0.399], ["N", 0.3333, 0.1667, 0.399], ["N", 0.5, 0.5, 0.399], ["N", 0.6667, 0.8333, 0.399], ["N", 0.5, 0.0, 0.399], ["N", 0.6667, 0.3333, 0.399], ["N", 0.8333, 0.6667, 0.399], ["N", 0.8333, 0.1667, 0.399], ["Ga", 0.0, 0.5, 0.3592], ["Ga", 0.1667, 0.8333, 0.3592], ["Ga", 0.0, 0.0, 0.3592], ["Ga", 0.1667, 0.3333, 0.3592], ["Ga", 0.3333, 0.6667, 0.3592], ["Ga", 0.3333, 0.1667, 0.3592], ["Ga", 0.5, 0.5, 0.3592], ["Ga", 0.6667, 0.8333, 0.3592], ["Ga", 0.5, 0.0, 0.3592], ["Ga", 0.6667, 0.3333, 0.3592], ["Ga", 0.8333, 0.6667, 0.3592], ["Ga", 0.8333, 0.1667, 0.3592], ["N", 0.1667, 0.6667, 0.3462], ["N", 0.3333, 1.0, 0.3462], ["N", 0.1667, 0.1667, 0.3462], ["N", 0.3333, 0.5, 0.3462], ["N", 0.5, 0.8333, 0.3462], ["N", 0.5, 0.3333, 0.3462], ["N", 0.6667, 0.6667, 0.3462], ["N", 0.8333, 1.0, 0.3462], ["N", 0.6667, 0.1667, 0.3462], ["N", 0.8333, 0.5, 0.3462], ["N", 0.0, 0.8333, 0.3462], ["N", 1.0, 0.3333, 0.3462], ["H", 0.3333, 1.0, 0.3255], ["H", 0.1667, 0.1667, 0.3255], ["H", 0.3333, 0.5, 0.3255], ["H", 0.5, 0.8333, 0.3255], ["H", 0.6667, 0.6667, 0.3255], ["H", 0.6667, 0.1667, 0.3255], ["H", 0.8333, 0.5, 0.3255], ["H", 0.0, 0.8333, 0.3255], ["H", 1.0, 0.3333, 0.3255], ["Ga", 0.0192, 0.5085, 0.9993], ["Ga", 0.1595, 0.8328, 0.0001], ["Ga", 0.9944, 0.9944, 0.9985], ["Ga", 0.1651, 0.3242, 0.9986], ["Ga", 0.3265, 0.6592, 0.9978], ["Ga", 0.3259, 0.1621, 0.0033], ["Ga", 0.4986, 0.4986, 0.0039], ["Ga", 0.6481, 0.8197, 0.9993], ["Ga", 0.4931, 0.9986, 0.007], ["Ga", 0.6664, 0.3345, 0.0016], ["Ga", 0.8394, 0.6716, 0.9976], ["Ga", 0.8261, 0.1667, 0.9939], ["N", 0.171, 0.6746, 0.0148], ["N", 0.3278, 0.9971, 0.0146], ["N", 0.1589, 0.1597, 0.0143], ["N", 0.3279, 0.4951, 0.0129], ["N", 0.4917, 0.8317, 0.0138], ["N", 0.5019, 0.3328, 0.0147], ["N", 0.6686, 0.6661, 0.0127], ["N", 0.8206, 0.9968, 0.0092], ["N", 0.6642, 0.1666, 0.0119], ["N", 0.8391, 0.4992, 0.0101], ["N", 0.9954, 0.8323, 0.0148], ["N", 0.9965, 0.3284, 0.0102], ["Ga", 0.1676, 0.6685, 0.0532], ["Ga", 0.3303, 0.9985, 0.054], ["Ga", 0.1643, 0.1654, 0.0531], ["Ga", 0.331, 0.4992, 0.0527], ["Ga", 0.4986, 0.8311, 0.0535], ["Ga", 0.5004, 0.3332, 0.0539], ["Ga", 0.6691, 0.6678, 0.0527], ["Ga", 0.8321, 0.0001, 0.0508], ["Ga", 0.6689, 0.168, 0.0531], ["Ga", 0.8359, 0.5019, 0.0518], ["Ga", 0.9996, 0.8337, 0.053], ["Ga", 0.9995, 0.3323, 0.0512], ["N", 0.0, 0.5, 0.0658], ["N", 0.1667, 0.8333, 0.0658], ["N", 0.0, 0.0, 0.0658], ["N", 0.1667, 0.3333, 0.0658], ["N", 0.3333, 0.6667, 0.0658], ["N", 0.3333, 0.1667, 0.0658], ["N", 0.5, 0.5, 0.0658], ["N", 0.6667, 0.8333, 0.0658], ["N", 0.5, 0.0, 0.0658], ["N", 0.6667, 0.3333, 0.0658], ["N", 0.8333, 0.6667, 0.0658], ["N", 0.8333, 0.1667, 0.0658], ["Ga", 0.0, 0.5, 0.1056], ["Ga", 0.1667, 0.8333, 0.1056], ["Ga", 0.0, 0.0, 0.1056], ["Ga", 0.1667, 0.3333, 0.1056], ["Ga", 0.3333, 0.6667, 0.1056], ["Ga", 0.3333, 0.1667, 0.1056], ["Ga", 0.5, 0.5, 0.1056], ["Ga", 0.6667, 0.8333, 0.1056], ["Ga", 0.5, 0.0, 0.1056], ["Ga", 0.6667, 0.3333, 0.1056], ["Ga", 0.8333, 0.6667, 0.1056], ["Ga", 0.8333, 0.1667, 0.1056], ["N", 0.1667, 0.6667, 0.1186], ["N", 0.3333, 1.0, 0.1186], ["N", 0.1667, 0.1667, 0.1186], ["N", 0.3333, 0.5, 0.1186], ["N", 0.5, 0.8333, 0.1186], ["N", 0.5, 0.3333, 0.1186], ["N", 0.6667, 0.6667, 0.1186], ["N", 0.8333, 1.0, 0.1186], ["N", 0.6667, 0.1667, 0.1186], ["N", 0.8333, 0.5, 0.1186], ["N", 0.0, 0.8333, 0.1186], ["N", 1.0, 0.3333, 0.1186], ["Ga", 0.1667, 0.6667, 0.1584], ["Ga", 0.3333, 1.0, 0.1584], ["Ga", 0.1667, 0.1667, 0.1584], ["Ga", 0.3333, 0.5, 0.1584], ["Ga", 0.5, 0.8333, 0.1584], ["Ga", 0.5, 0.3333, 0.1584], ["Ga", 0.6667, 0.6667, 0.1584], ["Ga", 0.8333, 1.0, 0.1584], ["Ga", 0.6667, 0.1667, 0.1584], ["Ga", 0.8333, 0.5, 0.1584], ["Ga", 0.0, 0.8333, 0.1584], ["Ga", 1.0, 0.3333, 0.1584], ["N", 0.0, 0.5, 0.1714], ["N", 0.1667, 0.8333, 0.1714], ["N", 0.0, 0.0, 0.1714], ["N", 0.1667, 0.3333, 0.1714], ["N", 0.3333, 0.6667, 0.1714], ["N", 0.3333, 0.1667, 0.1714], ["N", 0.5, 0.5, 0.1714], ["N", 0.6667, 0.8333, 0.1714], ["N", 0.5, 0.0, 0.1714], ["N", 0.6667, 0.3333, 0.1714], ["N", 0.8333, 0.6667, 0.1714], ["N", 0.8333, 0.1667, 0.1714], ["Ga", 0.0, 0.5, 0.2112], ["Ga", 0.1667, 0.8333, 0.2112], ["Ga", 0.0, 0.0, 0.2112], ["Ga", 0.1667, 0.3333, 0.2112], ["Ga", 0.3333, 0.6667, 0.2112], ["Ga", 0.3333, 0.1667, 0.2112], ["Ga", 0.5, 0.5, 0.2112], ["Ga", 0.6667, 0.8333, 0.2112], ["Ga", 0.5, 0.0, 0.2112], ["Ga", 0.6667, 0.3333, 0.2112], ["Ga", 0.8333, 0.6667, 0.2112], ["Ga", 0.8333, 0.1667, 0.2112], ["N", 0.1667, 0.6667, 0.2242], ["N", 0.3333, 1.0, 0.2242], ["N", 0.1667, 0.1667, 0.2242], ["N", 0.3333, 0.5, 0.2242], ["N", 0.5, 0.8333, 0.2242], ["N", 0.5, 0.3333, 0.2242], ["N", 0.6667, 0.6667, 0.2242], ["N", 0.8333, 1.0, 0.2242], ["N", 0.6667, 0.1667, 0.2242], ["N", 0.8333, 0.5, 0.2242], ["N", 0.0, 0.8333, 0.2242], ["N", 1.0, 0.3333, 0.2242], ["H", 0.3333, 1.0, 0.2449], ["H", 0.1667, 0.1667, 0.2449], ["H", 0.3333, 0.5, 0.2449], ["H", 0.5, 0.8333, 0.2449], ["H", 0.6667, 0.6667, 0.2449], ["H", 0.6667, 0.1667, 0.2449], ["H", 0.8333, 0.5, 0.2449], ["H", 0.0, 0.8333, 0.2449], ["H", 1.0, 0.3333, 0.2449], ["Al", 0.348, 0.3798, 0.8297], ["O", 0.564, 0.641, 0.7534], ["O", 0.9792, 0.9848, 0.6906], ["O", 0.1512, 0.3666, 0.7834], ["O", 0.1592, 0.1185, 0.65], ["O", 0.7464, 0.4551, 0.8557], ["O", 0.9833, 0.7601, 0.8619], ["O", 0.9619, 0.2651, 0.7], ["Si", 0.5492, 0.1314, 0.8053], ["O", 0.8713, 0.6893, 0.9616], ["O", 0.6034, 0.0009, 0.8759], ["Si", 0.1392, 0.4542, 0.8558], ["O", 0.6743, 0.4898, 0.9061], ["Si", 0.3091, 0.9407, 0.8444], ["N", 0.1872, 0.8049, 0.8263], ["N", 0.3076, 0.5026, 0.9349], ["O", 0.3933, 0.3217, 0.9261], ["Al", 0.677, 0.3637, 0.8859], ["Si", 0.5685, 0.9322, 0.8445], ["Al", 0.4052, 0.5071, 0.7617], ["Si", 0.7087, 0.7816, 0.7564], ["O", 0.7652, 0.2939, 0.9132], ["O", 0.2996, 0.0677, 0.7387], ["N", 0.7018, 0.9164, 0.7721], ["Si", 0.9958, 0.02, 0.6584], ["Si", 0.8668, 0.1873, 0.6725], ["N", 0.4701, 0.0037, 0.8293], ["O", 0.4223, 0.4685, 0.7983], ["O", 0.7721, 0.8414, 0.7262], ["O", 0.5276, 0.0584, 0.9253], ["O", 0.2177, 0.8383, 0.609], ["Si", 0.4545, 0.1554, 0.6242], ["Si", 0.7713, 0.5932, 0.6751], ["Si", 0.1696, 0.9088, 0.7434], ["Si", 0.9824, 0.6479, 0.719], ["Si", 0.4251, 0.2039, 0.7523], ["O", 0.8659, 0.5453, 0.6548], ["O", 0.0638, 0.3227, 0.8758], ["N", 0.1995, 0.3226, 0.6092], ["Si", 0.1172, 0.0669, 0.8417], ["O", 0.0289, 0.9169, 0.7377], ["O", 0.919, 0.8727, 0.6429], ["N", 0.8683, 0.3268, 0.6578], ["Si", 0.1445, 0.482, 0.7636], ["Si", 0.7815, 0.7528, 0.6273], ["N", 0.7527, 0.1419, 0.7341], ["Al", 0.7815, 0.3769, 0.6325], ["Si", 0.2472, 0.324, 0.9343], ["Si", 0.6753, 0.4044, 0.8267], ["O", 0.3634, 0.1739, 0.9678], ["O", 0.5342, 0.5691, 0.8744], ["O", 0.0438, 0.0469, 0.6035], ["N", 0.3353, 0.1736, 0.6066], ["Al", 0.9556, 0.8594, 0.8862], ["O", 0.649, 0.4436, 0.6876], ["Si", 0.4742, 0.5913, 0.9467], ["Si", 0.3377, 0.4755, 0.6191], ["O", 0.0227, 0.9316, 0.8221], ["Si", 0.6372, 0.0031, 0.7524], ["N", 0.0226, 0.0428, 0.8711], ["N", 0.9623, 0.6688, 0.8034], ["O", 0.7178, 0.0521, 0.6818], ["N", 0.4971, 0.7635, 0.8402], ["N", 0.7889, 0.1933, 0.9563], ["O", 0.3076, 0.4906, 0.8511], ["O", 0.0219, 0.8526, 0.918], ["Si", 0.4517, 0.6476, 0.8636], ["Si", 0.5052, 0.3749, 0.7912], ["O", 0.1516, 0.2233, 0.9115], ["N", 0.3302, 0.897, 0.8792], ["O", 0.9849, 0.9635, 0.9628], ["O", 0.894, 0.1422, 0.9086], ["N", 0.8835, 0.7013, 0.7002], ["Si", 0.0664, 0.2763, 0.8094], ["N", 0.1702, 0.2263, 0.8263], ["Si", 0.6559, 0.1968, 0.9387], ["O", 0.8232, 0.6626, 0.607], ["O", 0.0312, 0.405, 0.93], ["O", 0.1915, 0.8656, 0.7735], ["Si", 0.2848, 0.6384, 0.6425], ["O", 0.6033, 0.2938, 0.6272], ["Si", 0.8872, 0.2965, 0.7256], ["O", 0.6161, 0.3046, 0.9556], ["O", 0.5039, 0.4706, 0.9657], ["O", 0.8098, 0.7457, 0.7739], ["Si", 0.4944, 0.038, 0.8907], ["Si", 0.6455, 0.3199, 0.706], ["Si", 0.4699, 0.3131, 0.9526], ["O", 0.1414, 0.7788, 0.724], ["O", 0.9188, 0.1541, 0.7977], ["O", 0.3934, 0.6873, 0.8908], ["O", 0.7208, 0.009, 0.8293], ["O", 0.3358, 0.5249, 0.6502], ["O", 0.4993, 0.3536, 0.8286], ["O", 0.1538, 0.5962, 0.8683], ["Si", 0.0291, 0.1732, 0.8892], ["Si", 0.6557, 0.6217, 0.898], ["O", 0.7029, 0.8193, 0.6102], ["Si", 0.1779, 0.5451, 0.9375], ["O", 0.1648, 0.5661, 0.9703], ["O", 0.1176, 0.5642, 0.6485], ["O", 0.6782, 0.2619, 0.8209], ["O", 0.2951, 0.5983, 0.6076], ["Si", 0.8893, 0.2596, 0.9267], ["N", 0.3835, 0.803, 0.6481], ["O", 0.7008, 0.6514, 0.654], ["O", 0.0246, 0.5599, 0.6976], ["O", 0.9063, 0.5991, 0.7498], ["O", 0.4925, 0.7011, 0.9711], ["O", 0.8394, 0.3863, 0.5986], ["O", 0.6412, 0.0841, 0.7848], ["O", 0.8055, 0.379, 0.7152], ["O", 0.4866, 0.5113, 0.607], ["O", 0.5313, 0.196, 0.8834], ["O", 0.2803, 0.5288, 0.7457], ["Si", 0.348, 0.9051, 0.6307], ["O", 0.1739, 0.2761, 0.9637], ["O", 0.5966, 0.6575, 0.9259], ["O", 0.0542, 0.3961, 0.8277], ["O", 0.998, 0.4, 0.7478], ["O", 0.2008, 0.6771, 0.9196], ["O", 0.4107, 0.3452, 0.7596], ["O", 0.7773, 0.7695, 0.8894], ["O", 0.58, 0.1672, 0.6927], ["Si", 0.7579, 0.0325, 0.7979], ["Si", 0.8373, 0.6171, 0.7789], ["Si", 0.0201, 0.7848, 0.8304], ["N", 0.6876, 0.4808, 0.7947], ["O", 0.1603, 0.6122, 0.7818], ["Si", 0.6232, 0.0573, 0.7069], ["Si", 0.185, 0.165, 0.6181], ["Si", 0.2675, 0.7232, 0.8885], ["O", 0.4849, 0.0313, 0.6081], ["Si", 0.0071, 0.8379, 0.9499], ["O", 0.261, 0.0589, 0.8475], ["O", 0.3739, 0.0441, 0.6483], ["O", 0.5593, 0.2891, 0.7337], ["N", 0.5119, 0.9336, 0.729], ["Si", 0.9146, 0.8629, 0.7129], ["N", 0.4666, 0.1972, 0.7857], ["Si", 0.9809, 0.4954, 0.6673], ["O", 0.1464, 0.8448, 0.9641], ["O", 0.9299, 0.1189, 0.6523], ["Si", 0.1366, 0.7335, 0.7944]]}, "definitions": "The barrier for holes is the channel's valence edge less the insulator's, and that for electrons is the insulator's conduction edge less the channel's. By our own rule, the glass's valence edge passes over one filled level for every 20 anions, which in oxides usually puts it 0.2 to 0.7 eV under the highest, and with nitrogen can put it further. Its conduction edge passes over up to as many empty levels that are spread over fewer than ten atoms.", "notes_on_the_results": {"why_null": "Most of this design's stacks have no gap, so charge can cross their interfaces and pin the line-up. The mean barriers are left null, as are those of each stack with no gap."}, "run_times": ["r²SCAN and HSE06 on the channel's crystal (4 atoms): 11 s on 16 vCPUs (Intel Xeon).", "melt, quench and vibrations of the glass with PET-MAD, 6 runs (119 atoms): 1,418 to 2,712 s each on 4 vCPUs (AMD EPYC, Intel Xeon).", "r²SCAN relaxation of the glass in the DFT code, 6 runs (119 atoms): 96 to 355 s each on 16 vCPUs (AMD EPYC, Intel Xeon).", "levels of the glass in the DFT code, once with HSE06 and twice with dielectric-dependent PBE0, 6 runs (119 atoms): 161 to 348 s each on 16 vCPUs (AMD EPYC, Intel Xeon).", "melt and quench of the insulator on the channel with PET-MAD, 10 runs (312 atoms): 857 to 2,342 s each on 16 vCPUs (AMD EPYC, Intel Xeon).", "r²SCAN relaxation of the stack in the DFT code, 10 runs (402 atoms): 394 to 1,782 s each on 16 vCPUs (AMD EPYC, Intel Xeon)."]}